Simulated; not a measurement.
{"formula": "Sc3AgAu", "space_group": "Cmcm", "property": "Bader charges", "method": {"name": "r²SCAN, with Bader's analysis of the density", "program": "our DFT code", "known_error": "In our tests on over 100 crystals, our DFT code's and VASP's mean charges of an element differed by 0.01 e in the median, and by about 0.3 e at most, in perchlorates, where our DFT code's match a calculation with all the electrons."}, "notes": ["Sites are numbered by element in the order of the structure's list, and are given only where an element's atoms differ by 0.05 e or more.", "A Bader charge is not an oxidation state: in a salt it's usually smaller, and in an alloy it also counts how the atoms share the space.", "Our own script averages the atoms' charges, and gives any maximum of the density on a bond between two like atoms of a non-metal or metalloid to those atoms.", "Electrons between the atoms, as in an electride, count as an atom's unless the density has a maximum there.", "The values leave out spin–orbit coupling.", "The remaining notes are on the crystal's structure and ground state.", "r²SCAN can give a metal moments that are too large, or that the real one lacks, and can choose the wrong order."], "values": {"mean_charges_e": {"Sc": 1.27, "Ag": -1.47, "Au": -2.11}, "charges_of_unlike_sites_e": {"Sc1": 1.09, "Sc2": 1.61, "Sc3": 1.11}, "mean_basin_volumes_Å3": {"Sc": 14.2, "Ag": 27.1, "Au": 31.6}, "electrons_outside_the_atoms_per_formula_unit": 0.24}, "structure": {"cell": {"a": 4.774, "b": 18.134, "c": 4.775}, "sites": [["Sc", "4c", 0, 0.0615, 0.25], ["Sc", "4c", 0, 0.25, 0.25], ["Sc", "4c", 0, 0.4388, 0.25], ["Ag", "4c", 0, 0.6515, 0.25], ["Au", "4c", 0, 0.8445, 0.25]], "relaxed_in": "r²SCAN", "starting_structure": "a calculated one from the Alexandria database"}, "ground_state": {"method": "r²SCAN", "program": "our DFT code", "energy_above_hull_meV_per_atom": 80, "magnetic_order": "antiferromagnetic"}, "notes_on_the_results": {"notes": ["The density has maxima away from the nuclei, whose 0.24 electrons per formula unit belong to no atom."]}, "run_times": {"this_property": ["Our DFT code, r²SCAN single point with Bader charges (20 atoms, 280 k-points, spin-polarised): 85 s on 16 vCPUs (AMD EPYC)."]}}